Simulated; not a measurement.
{"formula": "EuTe", "space_group": "Fm-3m", "property": "the optical frequencies, with the atoms that move in each", "method": {"name": "lattice dynamics at Γ, starting from the crystal as relaxed in PBE", "program": "our DFT code", "run_in": "PBE", "as_run": ["Our DFT code calculated the vibrations at Γ by perturbation theory in PBE, for the relaxed crystal, in its magnetic order."], "in_general": "The harmonic frequencies at the zone centre of the primitive cell are calculated in the ground state's own method and magnetic order, for a metal or an insulator. They leave out the longitudinal shift, anharmonicity and the rest of the zone, so they can't show that a crystal is stable. Against 15 or more crystals' measurements, r²SCAN's and HSE06's highest frequency was typically 2 or 3% off, more if soft. Our DFT code gives the force constants, or VASP the forces on displaced atoms, from which our own scripts take them. The scripts impose the crystal's symmetry and the acoustic sum rule, and find the modes.", "caveats": ["The ground state's runs didn't search the filling of the open d or f shell, so a state of lower energy, perhaps with a gap, may have been missed."]}, "notes": ["Our DFT code calculated the vibrations at Γ by perturbation theory in PBE, for the relaxed crystal, in its magnetic order."], "structure": {"cell": {"a": 6.538}, "sites": [["Eu", "4a", 0, 0, 0], ["Te", "4b", 0.5, 0.5, 0.5]], "relaxed_in": "PBE", "starting_structure": "a measured one from the Crystallography Open Database"}, "values": {"lowest_optical_vibration_at_Γ_in_cm⁻¹": 109, "highest_vibration_at_Γ_without_the_longitudinal_shift_in_cm⁻¹": 109}, "notes_on_the_results": {"notes": ["Optical vibrations at Γ in cm⁻¹: 109 (×3). Its kinetic energy is 54% Te and 46% Eu.", "Each element's frequency in cm⁻¹, if one of its atoms moved in every primitive cell, all in step, with the other atoms held, as a root mean square over sites and directions: Eu 74 and Te 80. The root mean square of all the frequencies at Γ, with the three acoustic ones as zero, is 77 cm⁻¹."]}, "run_times": {"this_calculation": ["Our DFT code, PBE DFPT Γ-point phonons with their ground state (2 atoms, 14×14×14 k-mesh, spin-polarised): 69 s on 16 vCPUs (Intel Xeon)."]}}